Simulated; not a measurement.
{"formula": "NbMoTe4", "space_group": "C2/m", "property": "band gap", "method": {"name": "HSE06, without phonons or spin–orbit coupling", "program": "dft", "known_error": "In our tests HSE06 left no gap in two magnets that are measured to have one of about 1 eV or more."}, "notes": ["The calculation keeps the crystal's symmetry, so it could miss a gap that needs orbitals or charges to order, or atoms to pair.", "Spin–orbit coupling, which is left out, can open a gap in a partly filled 4d or 5d shell."], "caution": "The crystal's structure or ground state is in some doubt; see the notes after the results.", "structure": {"cell": {"a": 14.328, "b": 3.635, "c": 6.287, "beta": 98.36}, "sites": [["Nb", "2a", 0, 0, 0], ["Mo", "2d", 0, 0.5, 0.5], ["Te", "4i", 0.1281, 0, 0.3783], ["Te", "4i", 0.3711, 0, 0.1284]], "relaxed_in": "r²SCAN+rVV10", "starting_structure": "a calculated one from the Alexandria database"}, "values": {"band_gap_eV": 0.0}, "ground_state": {"method": "r²SCAN+rVV10", "program": "dft", "energy_above_hull_meV_per_atom": 96, "band_gap_eV": 0.0, "band_gap_with_spin_orbit_eV": 0.0, "magnetic_order": "antiferromagnetic"}, "notes_on_the_results": {"notes": ["The remaining notes are on the crystal's structure and ground state.", "Another structure of this formula, one built by analogy with a form of NbMoS₄, in space group Pm, lies 86 meV per atom below the crystal.", "Only some starts reach its moments, and DFT often gives such a metal moments that the real one lacks, so this one's may not be real."]}, "run_times": {"this_property": ["HSE06 single point with band energies (12 atoms, 48 k-points, bands at 11 k-points, spin-polarised): 1.8 min on 32 vCPUs (Intel Xeon).", "PBEsol+U single point, 7 runs (12 atoms, 8 k-points, spin-polarised): 8 to 24 s each on 4 vCPUs, summing to 97 s.", "PBEsol+U search for the lowest filling of the orbitals (12 atoms, 8 k-points, spin-polarised, light settings): 8.5 min on 4 vCPUs (Intel Xeon).", "HSE06 single point (12 atoms, 48 k-points, spin-polarised): 1.9 min on 32 vCPUs (Intel Xeon).", "Together these used 2.7 vCPU-hours."]}}